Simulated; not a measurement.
{"formula": "CeAu4Cd2", "space_group": "I4/mmm", "property": "a calculation that gave no result", "of": {"calculation": "magnetocrystalline anisotropy", "settings": {"functional": "r2SCAN", "self-consistent": false}}, "method": {"name": "magnetocrystalline anisotropy, for the crystal as relaxed in r²SCAN", "program": "dft"}, "notes": ["The remaining notes are on the crystal's structure and ground state.", "r²SCAN leaves the 4f electron of trivalent Ce at the Fermi level, which can make an insulator a metal. A partly filled 4f shell has several states in r²SCAN, and a calculation can end in one that is up to 0.1 eV per atom above the lowest.", "r²SCAN can give a metal moments that are too large, or that the real one lacks, and can choose the wrong order."], "structure": {"cell": {"a": 7.178, "c": 5.58}, "sites": [["Ce", "2a", 0, 0, 0], ["Au", "8h", 0.3043, 0.3043, 0], ["Cd", "4d", 0, 0.5, 0.25]], "relaxed_in": "r²SCAN", "starting_structure": "a calculated one from the Open Quantum Materials Database"}, "ground_state": {"method": "r²SCAN", "program": "dft", "energy_above_hull_meV_per_atom": 0, "magnetic_order": "antiferromagnetic"}, "notes_on_the_results": {"notes": ["The anisotropy is not settled, since the spins' response to spin–orbit coupling could not be solved."]}, "run_times": {"this_calculation": ["r²SCAN single point with force-theorem magnetic anisotropy, stopped by an error (14 atoms, 147 k-points, spin-polarised): 10 min on 16 vCPUs (AMD EPYC)."]}}